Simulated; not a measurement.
{"subject": "Segregation of Cu in place of Ni to the Σ9 (221)[1-10] symmetric tilt boundary of NiAl (CsCl type)", "series": ["Guests in place of Ni at the Σ9 (221)[1-10] symmetric tilt boundary of NiAl (CsCl type), in which the guest changes", "Cu in place of Ni at the grain boundaries of NiAl (CsCl type), in which the boundary changes"], "method": "Plane-wave PAW r²SCAN, at a cutoff of 480 eV, with no spin–orbit coupling, zero-point energy or entropy. The periodic cell has 168 sites and one guest for every 0.74 nm² of the boundary, 8.6 Å from its images. Its size is fixed, and its second boundary, whose atoms are held, is 13.9 Å away. The learned potential PET-MAD proposed forms at the boundary from 48 starts. r²SCAN relaxed 6 of those forms, mostly the likeliest to be lowest. The perfect crystal, in a cell of 128 sites, was searched likewise. Throughout, the perfect crystal included, the guest replaces one Ni atom. It may prefer another sort of site, which isn't compared here. A guest beside a vacancy wasn't tried, and a large one may lie lower there. Relaxations ran to 0.015 eV/Å, looser than the program's default, on 5 k-points with a Gaussian smearing of 0.25 eV. Each energy is a single point on 30 k-points, at a smearing of 0.15 eV, with a search for lower electronic states, extrapolated to no smearing. In those the program solves a few k-points and interpolates to the rest, which isn't its default, and the search's trials take a coarser mesh. The other cells' meshes are about as dense. The other methods are such single points on r²SCAN's lowest structures, scaled to their own volume of NiAl: PBEsol (360 eV, lengths × 0.9993) and RPBE (360 eV, lengths × 1.0186). Neighbours are an element's atoms up to 1.25 times as far as its nearest. A segregation energy is a form's energy less that of the guest's lowest form in the perfect crystal, so a negative one means that the boundary binds it. Whether the guest would dissolve or precipitate isn't tested.", "known_errors": "In our tests on 6 cases in conducting compounds, twice the area moved the lowest segregation energy by 0.03 eV on average (3% of the mean size, and at most 0.05 eV), and the change in the work of separation by 0.02 eV on average (2% of the mean size, and at most 0.03 eV). Harder searches on other potentials found a form over 0.05 eV lower, in the bulk or at the boundary, in 1 of 20 random cases, and on the faces in 1 of 20. The wider cells were of NiAl, RuAl and TiN, the searches were in those, ZrN and TaN, and neither had a silicide or an antisite.", "lab_check": "Too few measurements could be compared to pass or fail our segregation energies in conducting compounds. Against the only one, a loosely measured free energy in NiAl, r²SCAN bound the guest too strongly, by 438% of the measured size.", "clean_boundary": {"method": "r²SCAN", "crystal": "CsCl type", "sigma": 9, "disorientation_deg": 38.94, "energy_J_m2": 1.198, "excess_volume_A": 0.5, "roomiest_hole_radius_A": 2.11, "roomiest_hole_radius_in_the_bulk_A": 1.6, "repeat_in_coincidence_cells": 1, "found_by": "A search of 5,180 trials on interatomic potentials, ranked by the learned PET-MAD, varied the grains' slide, the boundary's number of atoms and its repeat, at the crystal's composition. r²SCAN relaxed the lowest candidates, and this is the lowest of those that ended soundly, or the simplest that ties with it. Another form lies within 3% of its energy."}, "in_the_perfect_crystal": [{"form": "in place of Ni", "r²SCAN": {"site_without_the_guest": {"neighbours": "8 Al at a mean 2.48 Å and 6 Ni at a mean 2.86 Å", "Voronoi_volume_A3": 11.7}, "guest_to_neighbours_A": {"Al": [2.51, 2.51, 2.51, 2.51, 2.51, 2.51, 2.51, 2.51], "Ni": [2.87, 2.87, 2.87, 2.87, 2.87, 2.87]}, "guest_Voronoi_volume_A3": 12.1, "largest_move_of_the_host_A": 0.03, "guest_Bader_charge_e": -1.46}}], "at_the_boundary": [{"form": "in place of Ni, 1.4 Å from the plane (the tightest site)", "such_places_per_nm2": 4.06, "r²SCAN": {"site_without_the_guest": {"neighbours": "7 Al at a mean 2.55 Å and 5 Ni at a mean 2.57 Å", "Voronoi_volume_A3": 11.5}, "guest_to_neighbours_A": {"Ni": [2.39, 2.46, 2.57, 2.57, 2.8], "Al": [2.43, 2.43, 2.44, 2.66, 2.66, 2.7, 2.83]}, "guest_Voronoi_volume_A3": 11.8, "largest_move_of_the_host_A": 0.05, "guest_Bader_charge_e": -1.25, "segregation_energy_eV": -0.36}}, {"form": "in place of Ni, 1.3 Å from the plane", "such_places_per_nm2": 4.06, "r²SCAN": {"site_without_the_guest": {"neighbours": "7 Al at a mean 2.54 Å and 4 Ni at a mean 2.56 Å", "Voronoi_volume_A3": 12.0}, "guest_to_neighbours_A": {"Al": [2.4, 2.44, 2.62, 2.62, 2.64, 2.64, 2.83], "Ni": [2.42, 2.51, 2.6, 2.61]}, "guest_Voronoi_volume_A3": 12.5, "largest_move_of_the_host_A": 0.08, "guest_Bader_charge_e": -1.39, "segregation_energy_eV": -0.32}}, {"form": "in place of Ni, 1.6 Å from the plane (the roomiest site)", "such_places_per_nm2": 4.06, "r²SCAN": {"site_without_the_guest": {"neighbours": "8 Al at a mean 2.54 Å and 5 Ni at a mean 2.81 Å", "Voronoi_volume_A3": 12.2}, "guest_to_neighbours_A": {"Al": [2.44, 2.44, 2.45, 2.51, 2.61, 2.64, 2.83, 2.83], "Ni": [2.55, 2.55, 2.67, 3.11, 3.11]}, "guest_Voronoi_volume_A3": 12.6, "largest_move_of_the_host_A": 0.1, "guest_Bader_charge_e": -1.44, "segregation_energy_eV": -0.14}}, {"form": "in place of Ni, 2.8 Å from the plane", "such_places_per_nm2": 4.06, "r²SCAN": {"site_without_the_guest": {"neighbours": "7 Al at a mean 2.47 Å and 5 Ni at a mean 2.72 Å", "Voronoi_volume_A3": 11.8}, "guest_to_neighbours_A": {"Al": [2.44, 2.49, 2.52, 2.52, 2.53, 2.55, 2.55], "Ni": [2.44, 2.65, 2.77, 2.77, 2.91]}, "guest_Voronoi_volume_A3": 12.2, "largest_move_of_the_host_A": 0.07, "guest_Bader_charge_e": -1.39, "segregation_energy_eV": -0.14}}, {"form": "in place of Ni, 2.7 Å from the plane", "such_places_per_nm2": 4.06, "r²SCAN": {"site_without_the_guest": {"neighbours": "7 Al at a mean 2.46 Å and 5 Ni at a mean 2.71 Å", "Voronoi_volume_A3": 11.7}, "guest_to_neighbours_A": {"Al": [2.46, 2.47, 2.47, 2.54, 2.54, 2.55, 2.55], "Ni": [2.51, 2.67, 2.77, 2.78, 2.78]}, "guest_Voronoi_volume_A3": 12.2, "largest_move_of_the_host_A": 0.08, "guest_Bader_charge_e": -1.41, "segregation_energy_eV": -0.11}}, {"form": "in place of Ni, 1.4 Å from the plane", "such_places_per_nm2": 4.06, "r²SCAN": {"site_without_the_guest": {"neighbours": "8 Al at a mean 2.53 Å and 4 Ni at a mean 2.68 Å", "Voronoi_volume_A3": 11.9}, "guest_to_neighbours_A": {"Al": [2.46, 2.46, 2.46, 2.53, 2.61, 2.61, 2.71, 2.71], "Ni": [2.58, 2.58, 2.68, 2.81]}, "guest_Voronoi_volume_A3": 12.3, "largest_move_of_the_host_A": 0.06, "guest_Bader_charge_e": -1.28, "segregation_energy_eV": -0.09}}], "lowest_form": {"segregation_energy_eV": {"r²SCAN": -0.36, "PBEsol": -0.35, "RPBE": -0.32}, "agreement": "The methods agree on the sign. In r²SCAN, PBEsol and RPBE the boundary binds the guest. They span 0.04 eV, or 11% of the largest."}, "cohesion": {"method": "The cell is parted at a weak cut, though not the weakest, by 13 Å of vacuum, with a dipole correction, and relaxed. The change in the work of separation is the guest's energy on the faces less that in its lowest form at the boundary (Rice and Wang's measure), so a positive one strengthens it and a negative one embrittles it. This is ideal brittle parting, with no plasticity, and it matters only as far as the guest gathers there. r²SCAN relaxed 3 of the potential's forms on the faces.", "lab_check": "Too few measurements could be compared to pass or fail our changes to cohesion in conducting compounds. r²SCAN had the right sign for 0 of 2 guests that mechanical tests find to strengthen NiAl's boundaries, or for 2 of 2 with the guest left where the cut finds it. No other compound was checked.", "with_the_guest_in_its_lowest_form_on_or_just_under_either_face": {"form": "in place of Ni, in the outermost plane of a face that ends in Ni", "r²SCAN": {"site_without_the_guest": {"neighbours": "4 Al at a mean 2.41 Å and 2 Ni at a mean 2.56 Å"}, "guest_to_neighbours_A": {"Al": [2.37, 2.41, 2.6, 2.6], "Ni": [2.57, 2.57]}, "largest_move_of_the_host_A": 0.14, "guest_Bader_charge_e": -1.06, "change_in_work_function_eV": 0.0, "segregation_energy_eV": -0.74}, "change_in_work_of_separation_eV_per_guest": {"r²SCAN": -0.39, "PBEsol": -0.38, "RPBE": -0.38}, "at_this_coverage": {"r²SCAN": {"J_m2": -0.08, "percent_of_the_clean_work": -2.1}}, "agreement": "The methods agree on the sign. In r²SCAN, PBEsol and RPBE it lowers the work of this parting, which may not be the easiest. They span 0.01 eV, or 3% of the largest."}, "with_the_guest_left_where_that_cut_finds_it": "That cut misses the guest, which stays 2.5 Å under a face."}, "structure": {"about": "The lowest form at the boundary, relaxed in r²SCAN, in Å, from the guest outwards. The boundary is normal to z.", "cell": [[6.075, 6.075, 0.0], [-6.075, 6.075, 0.0], [0.0, 0.0, 27.729]], "atoms": "Cu 0.00 0.00 0.00; Ni 0.00 0.66 -2.30; Al -2.06 -0.45 1.20; Al 2.06 -0.45 1.20; Al 0.00 1.69 1.76; Ni 0.00 -2.07 -1.33; Ni 2.01 1.58 -0.14; Ni -2.01 1.58 -0.14; Al -2.05 -0.61 -1.58; Al 2.05 -0.61 -1.58; Al 0.00 -2.43 1.18; Ni 0.00 -0.55 2.74; Al 0.00 2.72 -0.80; Al 0.00 -1.34 -3.64; Al -2.03 2.01 -2.66; Al 2.03 2.01 -2.66; Al -2.03 -3.38 -0.79; Al 2.03 -3.38 -0.79; Ni 2.02 -2.23 2.71; Ni -2.02 -2.23 2.71; Ni -4.05 -0.01 0.03; Ni 4.05 -0.01 0.03; Al -2.02 0.36 3.71; Al 2.02 0.36 3.71; Al 2.02 3.68 1.15; Al -2.02 3.68 1.15; Ni 0.00 -4.48 -0.14; Ni 0.00 1.74 4.17; Ni -2.02 0.02 -4.08; Ni 2.03 0.02 -4.08; Ni -2.02 -2.65 -3.13; Ni 2.03 -2.65 -3.13; Ni 0.00 3.42 -3.14; Ni -2.02 3.99 -1.34; Ni 2.02 3.99 -1.34; Al 4.04 1.66 1.74; Al -4.04 1.66 1.74; Ni -4.06 0.66 -2.28; Ni 4.06 0.66 -2.28; Ni 0.00 3.86 2.72; Al 0.00 1.38 -4.61; Al 0.00 -4.06 -2.66; Ni -4.05 -0.57 2.78; Ni 4.05 -0.57 2.78; Al 0.00 -2.86 4.18; Al 0.00 -0.31 5.44; Al -4.05 -1.33 -3.65; Al 4.05 -1.33 -3.65; Al -2.02 3.22 4.18; Al 2.03 3.22 4.18; Al 0.00 5.47 -1.56; Ni -2.02 -1.71 5.10; Ni 2.03 -1.71 5.10; Al 0.00 5.64 1.19; Ni 0.00 -0.66 -6.02; Ni 0.00 -3.36 -5.04; Ni -4.04 1.75 4.17; Ni 4.05 1.75 4.17; Ni -2.02 2.71 -5.04; Ni 2.03 2.71 -5.04; Al -2.02 -2.01 -5.52; Al 2.03 -2.01 -5.52; Al -4.05 1.37 -4.60; Al 4.05 1.37 -4.60; Ni -2.02 1.14 5.96; Ni 2.02 1.14 5.96; Ni 0.00 4.36 5.10; Al -4.05 -0.31 5.44; Al 4.05 -0.31 5.44; Al 0.00 -5.70 3.72; Al -2.02 0.68 -6.49; Al 2.03 0.68 -6.49; Al 0.00 4.06 -5.53; Al 0.00 2.43 6.47; Ni 0.00 -2.29 6.87; Ni -4.05 -0.66 -6.03; Ni 4.05 -0.66 -6.03; Ni 0.00 2.04 -7.01; Ni 0.00 -6.06 -4.08; Al -2.02 -3.65 6.47; Al 2.03 -3.65 6.47; Al -2.02 -0.93 7.39; Al 2.03 -0.93 7.39; Ni 0.00 -4.93 5.97; Ni 0.00 0.41 7.84; Al 0.00 -2.68 -7.40; Ni -2.02 3.79 6.87; Ni 2.03 3.79 6.87; Ni -2.02 -1.39 -7.90; Ni 2.03 -1.39 -7.90; Ni -2.02 -4.03 -7.00; Ni 2.03 -4.03 -7.00; Al -2.02 3.40 -7.40; Al 2.03 3.40 -7.40; Al 0.00 0.06 -8.43; Al 0.00 -5.40 -6.48; Al -2.02 1.76 8.34; Al 2.03 1.76 8.34; Ni -4.05 0.41 7.84; Ni 4.05 0.41 7.84; Al 0.00 5.15 7.39; Ni -2.02 1.46 -8.78; Ni 2.03 1.46 -8.78; Ni 0.00 4.69 -7.90; Al -4.05 0.06 -8.43; Al 4.05 0.06 -8.43; Ni 0.00 3.12 8.83; Al 0.00 -4.31 8.35; Al 0.00 -1.62 9.27; Ni -2.02 -2.96 8.83; Ni 2.03 -2.96 8.83; Ni 0.00 -2.00 -9.70; Ni 0.00 -4.61 -8.78; Ni -2.02 -0.26 9.79; Ni 2.03 -0.26 9.79; Al 0.00 2.61 -9.70; Al -4.05 -1.62 9.27; Al 4.05 -1.62 9.27; Al 0.00 1.09 10.22; Al -2.02 -0.62 -10.15; Al 2.03 -0.62 -10.15; Al -2.02 -3.47 -9.70; Al 2.03 -3.47 -9.70; Ni -4.05 -2.00 -9.70; Ni 4.05 -2.00 -9.70; Al -4.05 1.09 10.22; Al 4.05 1.09 10.22; Ni 0.00 0.31 -11.09; Ni -2.02 2.40 10.73; Ni 2.03 2.40 10.73; Ni 0.00 -3.67 10.73; Ni 0.00 5.81 9.79; Ni -2.02 1.98 -11.16; Ni 2.03 1.98 -11.16; Al 0.00 5.46 -10.15; Al -2.02 -2.26 11.21; Al 2.03 -2.26 11.21; Ni 0.00 -0.90 11.59; Ni -4.05 0.31 -11.09; Ni 4.05 0.31 -11.09; Al 0.00 3.82 11.21; Ni 0.00 -4.10 -11.16; Al 0.00 -1.92 -12.13; Ni -4.05 -0.90 11.59; Ni 4.05 -0.90 11.59; Al -2.02 0.36 12.31; Al 2.03 0.36 12.31; Ni 0.00 1.83 12.53; Al -2.02 0.20 -12.68; Al 2.03 0.20 -12.68; Al 0.00 2.14 -12.72; Al -4.05 -1.92 -12.13; Al 4.05 -1.92 -12.13; Ni -4.05 1.83 12.53; Ni 4.05 1.83 12.53; Al 0.00 -2.94 13.07; Al -2.02 -3.94 -12.72; Al 2.03 -3.94 -12.72; Al 0.00 -5.71 12.31; Al -2.02 3.14 13.07; Al 2.03 3.14 13.07; Ni 0.00 -0.24 -13.83; Al 0.00 -5.88 -12.68; Ni -2.02 -1.84 13.73; Ni 2.03 -1.84 13.73; Ni 0.00 4.23 13.73; Ni -4.05 -0.24 -13.83; Ni 4.05 -0.24 -13.83"}, "run_times": ["relaxations with the learned potential PET-MAD, which propose the guest's sites, 3 runs (128 to 168 atoms): 53 to 129 s each on 16 vCPUs (AMD EPYC, Intel Xeon).", "r²SCAN relaxation, 10 runs (128 to 168 atoms): 86 to 939 s each on 8 vCPUs (AMD EPYC, Intel Xeon).", "r²SCAN single point, with a search for lower electronic states, in the DFT code, 2 runs (128 atoms): 30 to 35 s each on one H200.", "PBEsol stresses of the perfect crystal, for its lattice, in the DFT code (2 atoms): 5 s on 16 vCPUs (AMD EPYC).", "PBEsol single point, with a search for lower electronic states, in the DFT code, 3 runs (128 to 168 atoms): 20 to 27 s each on one H200.", "PBEsol single point, with a search for lower electronic states, in the DFT code, 2 runs (128 to 168 atoms): 56 to 575 s each on 16 vCPUs (AMD EPYC, Intel Xeon).", "RPBE stresses of the perfect crystal, for its lattice, in the DFT code (2 atoms): 7 s on 16 vCPUs (AMD EPYC).", "RPBE single point, with a search for lower electronic states, in the DFT code, 2 runs (128 to 168 atoms): 21 to 24 s each on one H200.", "RPBE single point, with a search for lower electronic states, in the DFT code (128 atoms): 88 s on 16 vCPUs (AMD EPYC).", "r²SCAN single point, with a search for lower electronic states, in the DFT code, 7 runs (168 atoms): 582 to 2,477 s each on 16 vCPUs (AMD EPYC, Intel Xeon).", "RPBE single point, with a search for lower electronic states, in the DFT code, 4 runs (168 atoms): 22 to 31 s each on one H100.", "r²SCAN relaxation (168 atoms): 17 s on one H200.", "r²SCAN relaxation, 3 runs (168 atoms): 180 to 312 s each on 16 vCPUs (AMD EPYC, Intel Xeon).", "r²SCAN relaxation (168 atoms): 17 s on one H100.", "r²SCAN single point, with a search for lower electronic states, in the DFT code, 4 runs (168 atoms): 71 to 88 s each on one H100.", "PBEsol single point, with a search for lower electronic states, in the DFT code, 2 runs (168 atoms): 38 to 39 s each on one H100."]}